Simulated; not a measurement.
{"formula": "Sr2Al(CO3)F5", "space_group": "P2_1/c", "property": "elastic stiffness", "method": {"name": "r²SCAN, from the stresses under strains of about 1% with the atoms relaxed, at 0 K", "program": "dft", "known_error": "In our tests of r²SCAN on semiconductors and insulators without moments, the bulk modulus was typically 6% from the measured one (167 crystals), and the shear modulus 4%, mostly too high (57)."}, "notes": ["The constants are the independent ones, in Voigt's notation, with x along a and y in the plane of a and b.", "The first three moduli are a polycrystal's, as Hill's means of Reuss's and Voigt's bounds, and they give the sound speeds and the Debye temperature. The hydrostatic bulk modulus is a single crystal's, in the limit of zero pressure. The minimum conductivity is Cahill's estimate of what vibrations alone would carry in the same solid fully disordered, at high temperature, and isn't the crystal's.", "An elastically stable crystal can still have unstable vibrations.", "The remaining notes are on the crystal's structure and ground state.", "The gap in r²SCAN is typically 20 to 30% too narrow, by our tests."], "values": {"bulk_modulus_GPa": 67.3, "shear_modulus_GPa": 31.5, "young_modulus_GPa": 81.7, "poisson_ratio": 0.3, "elastically_stable": true, "elastic_constants_GPa": {"C11": 117, "C12": 61.0, "C13": 45.3, "C22": 89.4, "C23": 22.7, "C33": 163, "C44": 17.8, "C55": 34.6, "C66": 43.0, "C15": -2.8, "C25": 6.2, "C35": 9.8, "C46": 2.1}, "density_g_per_cm3": 3.85, "hydrostatic_bulk_modulus_GPa": 64.9, "bulk_modulus_bounds_GPa": [64.9, 69.7], "shear_modulus_bounds_GPa": [27.8, 35.1], "universal_anisotropy_index": 1.4, "bulk_over_shear_modulus": 2.14, "young_moduli_along_x_y_z_GPa": [67.5, 55.8, 142], "linear_compressibilities_along_x_y_z_per_TPa": [2.2, 8.73, 4.47], "longitudinal_sound_speed_km_per_s": 5.32, "transverse_sound_speed_km_per_s": 2.86, "mean_sound_speed_km_per_s": 3.19, "debye_temperature_K": 406, "minimum_lattice_thermal_conductivity_W_per_m_K": 1.1}, "measured": ["Measured: density 3.86 g/cm³ (stenonite, monoclinic)."], "structure": {"cell": {"a": 5.466, "b": 8.672, "c": 13.449, "beta": 105.09}, "sites": [["Sr", "4e", 0.1936, 0.1099, 0.4023], ["Sr", "4e", 0.1949, 0.6394, 0.4112], ["Al", "4e", 0.3016, 0.6286, 0.6685], ["C", "4e", 0.3254, 0.1254, 0.6403], ["O", "4e", 0.0905, 0.1214, 0.589], ["O", "4e", 0.3808, 0.1298, 0.7391], ["O", "4e", 0.4971, 0.1247, 0.5906], ["F", "4e", 0.0115, 0.1285, 0.9304], ["F", "4e", 0.1706, 0.7251, 0.2336], ["F", "4e", 0.1762, 0.0277, 0.2266], ["F", "4e", 0.3884, 0.722, 0.0893], ["F", "4e", 0.4086, 0.0073, 0.0869]], "relaxed_in": "r²SCAN", "starting_structure": "a measured one from the Crystallography Open Database"}, "ground_state": {"method": "r²SCAN", "program": "dft", "energy_above_hull_meV_per_atom": 0, "magnetic_order": "none"}, "run_times": {"this_property": ["r²SCAN relaxation in a fixed cell for the elastic constants, 9 runs (48 atoms, 36 k-points): from 48 s (3 steps) to 81 s (6 steps) on 16 vCPUs (AMD EPYC), summing to 9.0 min."]}}